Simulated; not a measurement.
{"formula": "NdAgSn", "space_group": "P6_3mc", "property": "Mössbauer parameters", "of": {"nucleus": "119Sn"}, "method": {"name": "r²SCAN", "program": "our DFT code", "known_error": "In our tests its isomer shifts missed 27 measured ones by 0.12 mm/s on average, and its splittings were typically a quarter off, and too large for tin(II)."}, "notes": ["The parameters are for atoms at rest. Velocities are for the γ ray of 23.87 keV. The splitting has the sign of eQVzz, for the excited level's tabulated quadrupole moment Q of −132 mb (Stone, IAEA, INDC(NDS)-0833, 2021).", "The isomer shift is against CaSnO₃ or SnO₂, from the density at the nucleus by a straight line that is fitted to the measured shifts of 27 sites. How well it ranks similar crystals hasn't been tested. Any hyperfine field from the 4f moments of Nd is left out.", "Spin–orbit coupling is left out, which can move the gradients at and beside Sn. In our tests it moved some heavy elements' by next to nothing, and Bi's in Bi₂Se₃ by over half.", "The remaining notes are on the crystal's structure and ground state.", "Nd is calculated as trivalent, with its 4f electrons held in the core, so their moment and levels are left out. Its PAW file is pslibrary's, regenerated with an added f projector that was set by agreement with VASP.", "The ground state's values with spin–orbit coupling are our DFT code's without it, plus the changes that VASP finds in r²SCAN, since our DFT code can't add it with our PAW files that hold 4f electrons in the core."], "structure": {"cell": {"a": 4.78, "c": 7.69}, "sites": [["Nd", "2a", 0, 0, 0], ["Ag", "2b", "1/3", "2/3", 0.1952], ["Sn", "2b", "1/3", "2/3", 0.7799]], "relaxed_in": "r²SCAN", "starting_structure": "a calculated one from the Materials Project"}, "values": {"sites": {"Sn": {"isomer_shift_mm_per_s": 1.78, "quadrupole_splitting_mm_per_s": -0.49, "Vzz_1e21_V_per_m2": 5.9, "asymmetry": 0, "Vzz_axis": "along c"}}}, "ground_state": {"method": "r²SCAN", "program": "our DFT code", "energy_above_hull_meV_per_atom": 0, "magnetic_order_without_4f_moments": "none"}, "notes_on_the_results": {"notes": ["By Löwdin's projections, Sn's valence shell holds 1.43 s and 3.36 p electrons, of which the p orbital along the axis of Vzz holds 1.08 electrons, and the two across it 1.14 each on average. These counts move charge from anions to cations, so they compare only between sites with like neighbours, and to about 0.03 electron. In our tests an imbalance of under 0.2 electron followed the gradient poorly. In a few test crystals an s electron was worth about +3.6 mm/s of shift, and a p electron −0.4."]}, "run_times": {"this_property": ["Our DFT code, r²SCAN single point with electric field gradients (6 atoms, 3,179 k-points): 13 s on 16 vCPUs (AMD EPYC).", "Our DFT code, r²SCAN single point with electric field gradients (6 atoms, 1,521 k-points): 26 s on 4 vCPUs (AMD EPYC).", "Our DFT code, r²SCAN single point (6 atoms, 847 k-points): 24 s on 4 vCPUs (AMD EPYC).", "Together these used 6.8 vCPU-minutes."]}}